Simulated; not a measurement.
{"material": "GaN with Be on 8.33% of the cation sites and Sn on 8.33% of the cation sites, stress-free", "series": ["GaN with 4 Be on cation sites and 4 X on cation sites, in a cell of 48 formula units, stress-free: the element X changes", "GaN with n Be on cation sites and n Sn on cation sites, in a cell of 48 formula units, stress-free: the number n changes", "GaN with 4 X on cation sites and 4 Sn on cation sites, in a cell of 48 formula units, stress-free: the element X changes"], "method": "Plane-wave PAW DFT in our DFT code, with static nuclei, in a neutral periodic cell of 48 formula units, Ga40Be4Sn4N48. Structures were searched with the learned potential PET-MAD, which also proposed the steps, and relaxed on r²SCAN+rVV10's forces at the k-point (¼, ¼, ¼). Values in r²SCAN, PBEsol and LDA are each relaxed again in that functional, on its own lattice, and HSE06's are single points on the r²SCAN+rVV10 structures. Energies, gaps and charges are taken on four k-points that include Γ, after a search for lower electronic states, which also tries spin in the main method, and in the others if the gap is narrow. A gap is between the last filled and the first empty level there, a defect's included. The smooth cutoff is centred at 570 eV, or 510 eV in HSE06. The cell's size and c/a are free, and it keeps its hexagonal shape. The cations are in one fixed quasi-random arrangement. Coordinations are Hoppe's effective ones, with their weighted bond lengths. The dopants' and vacancies' sites aren't searched again in the reversed state, so it can differ in energy. Uniform reversal is a climbing elastic band on which the columns of atoms along c are held in step. The atoms are otherwise free. A barrier is its top over the starting state. That top wasn't tested for a second unstable direction, so a lower way may lie beside it. The polarisation is half the charge that a reversal moves along c, by Berry phases. Those phases, and the images' and the reversed state's energies, are at (¼, ¼, ¼). The steepest slope is the field along c at which the band's own path would run downhill throughout. Nothing is relaxed in a field, so it only estimates the intrinsic coercive field. Real films switch by nuclei and moving walls, at lower fields. The free path holds no atoms, and its barrier depends on the cell's size. It was searched with PET-MAD, on which its way between the saddles rests. The other methods have only the saddle that is highest in the main one.", "known_errors": ["The checks against measurements give mean differences, for r²SCAN+rVV10 unless another method is named. Our marks were set beforehand. A value's is in brackets, and changes between compositions or stresses have to be within 50% of their size, with 80% going the right way.", "The polarisation, against the remanent one of AlScN, AlBN, AlYN, AlGdN, GaScN and ZnMgO films: 7% off on 15 values (mark 10%); the changes are 37% off; 6 of 6 go the right way. This met our marks.", "The steepest slope of a uniform reversal's energy against its polarisation, in stress-free cells, against alloy films' coercive fields: 4.0 times as large on 9 values (mark 50%). This missed our marks. In clamped AlScN it's 6 times. Films switch by nuclei and moving walls.", "That slope's relative changes, against those of coercive fields: the changes are 39% off; 12 of 14 go the right way. This met our marks.", "Barriers have no measured values. Other dopants weren't checked, nor the effects of vacancies.", "VASP's r²SCAN+rVV10 differs by 1% on 6 barriers (of 228 meV per formula unit on average).", "In undoped crystals, on 24 barriers (of 409 meV per formula unit on average), the differences from the RPA are 3% for r²SCAN+rVV10, 4% for r²SCAN, 8% for PBEsol, 4% for LDA and 2% for HSE06.", "The free path is searched twice, the second time harder, and the lower sound one is kept. ", "Our DFT code warns that the Berry phases' mesh is coarse, but 2×2×4 k-points changed 7 polarisations by 0.2% at most.", "Another quasi-random arrangement of the dopants changed 12 uniform barriers by 4% on average, and 19 meV per formula unit at most."], "starting_state": {"r²SCAN+rVV10": {"a_A": 3.177, "c_A": 5.167, "c_over_a": 1.626, "mean_u": 0.3772, "least_and_most_buckling_of_a_column_A": [0.55, 0.73], "volume_per_cation_site_A3": 22.58, "by_element": {"Ga": {"coordination": 4.0, "bond_A": 1.945, "bader_charge_e": 1.66}, "Be": {"coordination": 4.0, "bond_A": 1.824, "bader_charge_e": 1.73}, "Sn": {"coordination": 4.0, "bond_A": 2.04, "bader_charge_e": 2.04}, "N": {"coordination": 3.9, "bond_A": 1.941, "bader_charge_e": -1.7}}}, "gap_eV": {"r²SCAN+rVV10": 1.79, "HSE06": 2.63}}, "uniform_reversal": {"by the layered hexagonal structure": {"motion": "Each buckled layer flattens, and buckles the other way.", "barrier_meV_per_formula_unit": {"r²SCAN+rVV10": 426.7, "r²SCAN": 429.0, "PBEsol": 409.5, "LDA": 426.2, "HSE06": 424.3}, "polarisation_uC_per_cm2": {"r²SCAN+rVV10": 133.6, "r²SCAN": 133.0, "PBEsol": 133.4, "LDA": 136.1}, "steepest_slope_as_a_field_there_and_back_MV_per_cm": {"r²SCAN+rVV10": [33.6, 33.5], "r²SCAN": [34.1, 33.8], "PBEsol": [32.3, 32.2], "LDA": [33.9, 33.9]}, "reversed_state's_energy_meV_per_formula_unit": {"r²SCAN+rVV10": 0.0, "r²SCAN": 0.0, "PBEsol": 0.0, "LDA": 0.0}, "r²SCAN+rVV10": {"anions'_mean_travel_against_the_cations_A": 1.268, "effective_charge_of_an_anion_over_that_travel_e": -2.97, "images": {"charge_switched_uC_per_cm2": [0.0, 5.5, 14.3, 30.0, 55.4, 90.0, 133.4, 176.0, 211.1, 235.1, 251.0, 261.1, 267.2], "energy_meV_per_formula_unit": [0.0, 14.5, 52.7, 123.8, 240.9, 367.7, 427.5, 369.8, 243.1, 132.4, 60.1, 16.4, 0.0], "largest_force_left_eV_per_A": 0.06}}, "top": {"r²SCAN+rVV10": {"a_A": 3.285, "c_A": 4.801, "c_over_a": 1.462, "mean_u": 0.4997, "least_and_most_buckling_of_a_column_A": [-0.01, 0.01], "volume_per_cation_site_A3": 22.43, "by_element": {"Ga": {"coordination": 3.5, "bond_A": 1.931, "bader_charge_e": 1.69}, "Be": {"coordination": 3.0, "bond_A": 1.742, "bader_charge_e": 1.74}, "Sn": {"coordination": 4.1, "bond_A": 2.044, "bader_charge_e": 2.17}, "N": {"coordination": 3.3, "bond_A": 1.915, "bader_charge_e": -1.74}}}, "gap_eV": {"r²SCAN+rVV10": 1.5, "HSE06": 2.32}}}}, "lowest_free_path_found": {"search": "PET-MAD relaxed 10 paths, towards 1 reversed state. The one that was kept, by its r²SCAN+rVV10 top, began as the route by the layered hexagonal structure, taken by single columns. It has 20 high summits in PET-MAD, of which r²SCAN+rVV10 refined 1.", "barrier_meV_per_formula_unit": {"r²SCAN+rVV10": 112.8, "r²SCAN": 106.8, "PBEsol": 106.2, "LDA": 113.3, "HSE06": 103.6}, "r²SCAN+rVV10": {"barrier_eV_per_cell": 5.41, "barrier_over_the_lowest_uniform_one": 0.26, "columns_at_the_top": {"under a fifth of the way": 7, "on their way": 1, "over four fifths of the way": 16}}, "top": {"r²SCAN+rVV10": {"a_A": 3.193, "c_A": 5.239, "c_over_a": 1.641, "mean_u": 0.5454, "least_and_most_buckling_of_a_column_A": [-0.73, 0.75], "volume_per_cation_site_A3": 23.12, "by_element": {"Ga": {"coordination": 3.9, "bond_A": 1.943, "bader_charge_e": 1.66}, "Be": {"coordination": 3.9, "bond_A": 1.822, "bader_charge_e": 1.73}, "Sn": {"coordination": 4.0, "bond_A": 2.034, "bader_charge_e": 2.05}, "N": {"coordination": 3.9, "bond_A": 1.938, "bader_charge_e": -1.7}}}, "gap_eV": {"r²SCAN+rVV10": 1.81, "HSE06": 2.65}}}, "changes": {"from": "GaN, stress-free", "the barrier to uniform reversal by the layered hexagonal structure, in meV per formula unit": {"r²SCAN+rVV10": -63.5, "r²SCAN": -66.4, "PBEsol": -58.6, "LDA": -60.8, "HSE06": -65.4, "methods_agree_on_the_sign": "yes"}, "the barrier on the lowest free path found, in meV per formula unit": {"r²SCAN+rVV10": -13.4, "r²SCAN": -13.2, "PBEsol": -12.3, "LDA": -13.3, "HSE06": -12.8, "methods_agree_on_the_sign": "yes"}, "the polarisation that reverses by the layered hexagonal structure, in μC/cm²": {"r²SCAN+rVV10": -0.6, "r²SCAN": -0.5, "PBEsol": -0.3, "LDA": -0.5, "methods_agree_on_the_sign": "too close to tell"}}, "r²SCAN+rVV10_structure_at_the_top_by_the_layered_hexagonal_structure": {"cell_A": [[9.854, 0.0, 0.0], [0.0, 11.379, 0.0], [0.0, 0.0, 9.602]], "fractional_positions": {"Ga": "0.9974 0.9966 0.9625; 0.1681 0.2482 0.9615; 0.0029 0.1629 0.2181; 0.1674 0.4124 0.2123; 0.0039 0.9967 0.4765; 0.1695 0.2412 0.4780; 0.0016 0.1639 0.7208; 0.1712 0.4159 0.7277; 0.9995 0.5020 0.9530; 0.1689 0.7512 0.9481; 0.0022 0.6711 0.2183; 0.1681 0.9222 0.2222; 0.0007 0.5011 0.4862; 0.1699 0.7583 0.4901; 0.0035 0.6687 0.7205; 0.1742 0.9181 0.7178; 0.3383 0.0008 0.9650; 0.5019 0.2466 0.9617; 0.3327 0.1643 0.2208; 0.4971 0.4074 0.2113; 0.4984 0.2430 0.4757; 0.3383 0.1681 0.7190; 0.3389 0.5006 0.9527; 0.4998 0.7587 0.9505; 0.4985 0.9281 0.2194; 0.4952 0.7614 0.4879; 0.4980 0.9204 0.7194; 0.8294 0.2403 0.9586; 0.6637 0.1596 0.2128; 0.6625 0.9997 0.4736; 0.8324 0.2456 0.4800; 0.6594 0.1663 0.7237; 0.8283 0.4141 0.7217; 0.6624 0.4980 0.9530; 0.8317 0.7571 0.9538; 0.8330 0.9224 0.2142; 0.6645 0.4972 0.4862; 0.8349 0.7524 0.4848; 0.6582 0.6641 0.7204; 0.8275 0.9212 0.7238", "Be": "0.3339 0.0005 0.4750; 0.5000 0.4143 0.7257; 0.3366 0.6658 0.7211; 0.6651 0.9983 0.9637", "Sn": "0.3290 0.6685 0.2151; 0.3378 0.4988 0.4899; 0.8363 0.4130 0.2174; 0.6674 0.6716 0.2189", "N": "0.0012 0.9999 0.2180; 0.1653 0.2493 0.2221; 0.9988 0.1645 0.4752; 0.1605 0.4105 0.4804; 0.0003 0.9963 0.7207; 0.1682 0.2491 0.7172; 0.0014 0.1654 0.9635; 0.1684 0.4187 0.9583; 0.0103 0.5064 0.2171; 0.1568 0.7589 0.2225; 0.0025 0.6681 0.4840; 0.1804 0.9253 0.4786; 0.9963 0.4977 0.7220; 0.1837 0.7422 0.7164; 0.9992 0.6691 0.9544; 0.1653 0.9148 0.9609; 0.3313 0.0010 0.1935; 0.5007 0.2431 0.2159; 0.3341 0.1531 0.4703; 0.5078 0.4088 0.4510; 0.3354 0.0040 0.7447; 0.4989 0.2649 0.7216; 0.3333 0.1705 0.9691; 0.5001 0.4152 0.9846; 0.3315 0.4911 0.2259; 0.4990 0.7643 0.2192; 0.3338 0.6736 0.4493; 0.4831 0.9255 0.4758; 0.3460 0.5066 0.7163; 0.4869 0.7443 0.7194; 0.3354 0.6671 0.9862; 0.5164 0.9232 0.9626; 0.6674 0.9983 0.2445; 0.8332 0.2379 0.2139; 0.6670 0.1687 0.4744; 0.8346 0.4163 0.4611; 0.6640 0.0011 0.6943; 0.8322 0.2492 0.7245; 0.6646 0.1519 0.9621; 0.8321 0.4142 0.9776; 0.6592 0.4972 0.2203; 0.8431 0.7560 0.2151; 0.6638 0.6679 0.4652; 0.8361 0.9154 0.4714; 0.6552 0.4934 0.7191; 0.8274 0.7490 0.7230; 0.6652 0.6662 0.9734; 0.8198 0.9246 0.9663"}}, "run_times": ["one route's r²SCAN+rVV10 relaxations and elastic bands in our DFT code, with starts and steps from PET-MAD (96 atoms): 808 s on 8 vCPUs (AMD EPYC 9755).", "a search for paths with PET-MAD, and its r²SCAN+rVV10 saddles in our DFT code, 2 runs (96 atoms): 2,776 to 5,942 s each on 16 vCPUs (AMD EPYC 9755, Intel Xeon 6975P-C).", "r²SCAN+rVV10 single points in our DFT code, with a search for lower electronic states and Bader charges (96 atoms): 573 s on 8 vCPUs (AMD EPYC 9755).", "the phases, bands and saddle relaxed again in r²SCAN, in our DFT code, with steps from PET-MAD (96 atoms): 1,065 s on 8 vCPUs (AMD EPYC 9755).", "r²SCAN single points in our DFT code, with a search for lower electronic states (96 atoms): 145 s on 8 vCPUs (AMD EPYC 9755).", "the phases, bands and saddle relaxed again in PBEsol, in our DFT code, with steps from PET-MAD (96 atoms): 599 s on 8 vCPUs (AMD EPYC 9755).", "PBEsol single points in our DFT code, with a search for lower electronic states (96 atoms): 91 s on 8 vCPUs (AMD EPYC 9755).", "the phases, bands and saddle relaxed again in LDA, in our DFT code, with steps from PET-MAD (96 atoms): 470 s on 8 vCPUs (AMD EPYC 9755).", "LDA single points in our DFT code, with a search for lower electronic states (96 atoms): 109 s on 8 vCPUs (AMD EPYC 9755).", "HSE06 single points in our DFT code, with a search for lower electronic states (96 atoms): 41 s on one H100.", "r²SCAN+rVV10 single points in our DFT code, with a search for lower electronic states and Berry phases (96 atoms): 208 s on 8 vCPUs (AMD EPYC 9755).", "r²SCAN single points in our DFT code, with a search for lower electronic states and Berry phases (96 atoms): 251 s on 8 vCPUs (AMD EPYC 9755).", "PBEsol single points in our DFT code, with a search for lower electronic states and Berry phases (96 atoms): 153 s on 8 vCPUs (AMD EPYC 9755).", "LDA single points in our DFT code, with a search for lower electronic states and Berry phases (96 atoms): 182 s on 8 vCPUs (AMD EPYC 9755)."]}